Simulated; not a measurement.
{"formula": "Zr4FeCo3", "space_group": "I4/mmm", "property": "magnetic moments under pressure", "method": {"name": "r²SCAN, from cells of slightly less and more volume with the shape and atoms relaxed, at 0 K", "program": "dft", "known_error": "In our tests of r²SCAN on three strongly magnetic metals, the net moment's fall with pressure was within 12% of the measured one in two of them, but three times too small in YFe₂, and in 29 crystals whose d ln m/d ln V was 1 or more, another meta-GGA found no magnetic order in half, and typically differed by a factor of two in the rest."}, "notes": ["The remaining notes are on the crystal's structure and ground state.", "r²SCAN puts the magnetic metals Cr, Fe and Co too low in energy beside many of their compounds, so one that has been made can seem unstable, most of all where that element is among its competing phases.", "r²SCAN can give a metal moments that are too large, or that the real one lacks, and can choose the wrong order."], "structure": {"cell": {"a": 4.533, "c": 12.812}, "sites": [["Zr", "8g", 0, 0.5, 0.1243], ["Fe", "2a", 0, 0, 0], ["Co", "2b", 0, 0, 0.5], ["Co", "4e", 0, 0, 0.2509]], "relaxed_in": "r²SCAN", "starting_structure": "a calculated one from the Alexandria database"}, "values": {"log_moment_slope_with_log_volume": 2.08, "hydrostatic_bulk_modulus_GPa": 131}, "ground_state": {"method": "r²SCAN", "program": "dft", "energy_above_hull_meV_per_atom": 21, "magnetic_order": "ferromagnetic"}, "notes_on_the_results": {"notes": ["With 2% less and more volume (steps of 0.02 in ln V), and the shape and atoms relaxed, in the same magnetic order, the pressure changes by +2.73 and −2.51 GPa, which is a bulk modulus of 131 GPa. Each 1% of volume changes a by 0.34% and c by 0.33%.", "The integral of the spin density's size, which is 1.09 μB per atom, changes by −4.13% when squeezed and by +4.19% when stretched, so d ln m/d ln V is 2.08. The net moment changes by −0.004 and +0.001 μB per formula unit."]}, "run_times": {"this_property": ["r²SCAN relaxation in a fixed cell, 5 runs (8 atoms, 800 k-points, spin-polarised): from 10 s (1 step) to 78 s (3 steps) on 16 vCPUs, summing to 2.4 min."]}}